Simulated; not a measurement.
{"formula": "Rb4AcPa3O12", "space_group": "Im-3m", "property": "electric field gradients and quadrupole couplings", "method": {"name": "r²SCAN", "program": "dft", "known_error": "In our tests on 74 crystals, none a known magnet or with a U, 83 quadrupole couplings lay typically 10% from the measured ones, but small ones can be far off, and in four salts with nearly degenerate d orbitals Fe's Mössbauer splittings were mostly 1.6 to 3 times too large."}, "notes": ["The gradients are for atoms at rest. Vzz is the tensor's principal value of largest size. A coupling is the size of eQVzz/h, for the isotope's tabulated quadrupole moment Q (Stone, IAEA, INDC(NDS)-0833, 2021). A site's number counts its element's sites in the structure's order.", "Spin–orbit coupling is left out, which can move the gradients at and beside Pa. In our tests it moved some heavy elements' by next to nothing, and Bi's in Bi₂Se₃ by over half.", "The gradients are those of the magnetic state, whose order, uneven filling of the orbitals or slight distortion can give a site a gradient or an asymmetry that the structure's symmetry forbids. Where it makes a site's atoms differ, the largest is given. An NQR line leaves out the hyperfine field of that order, which would split it.", "The remaining notes are on the crystal's structure and ground state.", "Few compounds of Pa have been made, so a missing competing phase is likelier than usual.", "Without a U, r²SCAN can turn an insulating oxide or halide with moments into a metal.", "r²SCAN can give a metal moments that are too large, or that the real one lacks, and can choose the wrong order."], "caution": "Some of these results are doubtful; see the notes after them.", "structure": {"cell": {"a": 8.932}, "sites": [["Rb", "8c", 0.25, 0.25, 0.25], ["Ac", "2a", 0, 0, 0], ["Pa", "6b", 0, 0.5, 0.5], ["O", "12d", 0.25, 0, 0.5], ["O", "12e", 0.2706, 0, 0]], "relaxed_in": "r²SCAN", "starting_structure": "a calculated one from the Alexandria database"}, "values": {"sites": {"Rb": {"Vzz_1e21_V_per_m2": 2.59, "asymmetry": 0.0, "Vzz_axis": "along ⟨111⟩", "isotope": "87Rb", "quadrupole_coupling_size_MHz": 8.35, "highest_NQR_line_MHz": 4.18}, "Ac": {"Vzz_1e21_V_per_m2": 0.0}, "Pa": {"Vzz_1e21_V_per_m2": null}, "O1": {"Vzz_1e21_V_per_m2": 0.63, "asymmetry": 0.0, "isotope": "17O", "quadrupole_coupling_size_MHz": 0.392, "highest_NQR_line_MHz": 0.118}, "O2": {"Vzz_1e21_V_per_m2": 4.17, "asymmetry": 0.0, "isotope": "17O", "quadrupole_coupling_size_MHz": 2.58, "highest_NQR_line_MHz": 0.774}}}, "ground_state": {"method": "r²SCAN", "program": "dft", "energy_above_hull_meV_per_atom": 83, "magnetic_order": "ferromagnetic", "kind_of_order_is_decided_in_this_method": false}, "notes_on_the_results": {"notes": ["In 10²¹ V/m², Vzz comes out as +38.2 (asymmetry 0.00) at Pa. That isn't given as a value, since the f shell may be partly filled, and this calculation can't be relied on for which of its orbitals are filled.", "Among the atoms of Rb, Vzz lies along 4 different directions.", "At O1 and O2, a coarser mesh of k-points may change the gradient by up to a quarter, or by 0.04 × 10²¹ V/m² where it is small.", "The remaining notes are on the crystal's structure and ground state.", "The magnetic order is undecided, since the lowest states are too close to rank with confidence.", "The ground state's Fermi level lies about 0.4 eV below a gap of about 3.4 eV, with 2 holes between them for every 20 atoms.", "The moments vanish in a run with spin–orbit coupling, so the magnetic order that is given may exist only without it."]}, "run_times": {"this_property": ["r²SCAN single point with electric field gradients, 2 runs (20 atoms, spin-polarised): 44 s (500 k-points) and 53 s (7×7×7 k-mesh) on 16 vCPUs (Intel Xeon)."]}}